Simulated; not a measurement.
{"material": "monolayer phosphorene on Pt(110)", "family": "contacts to monolayer semiconductors", "design": {"channel": "phosphorene", "contact": "Pt", "face": "(110)"}, "system": "monolayer phosphorene on Pt(110)", "channel": "phosphorene", "contact": "Pt", "contact_structure": "fcc", "contact_face": "(110)", "method": "One unstrained sheet on a slab of the contact, relaxed in r²SCAN+rVV10 by our DFT code, with 0.1 eV of Gaussian smearing, from a structure that the learned potential PET-MAD had chosen and relaxed. The Fermi level and the electrostatic potential are from r²SCAN+rVV10 single points in our DFT code. The work of separation is from r²SCAN+rVV10 single points on the whole and its two parts, in our DFT code. The free sheet's HSE06 band edges, from our DFT code, with corrections for spin–orbit coupling and the k-mesh from r²SCAN+rVV10 in VASP 6.6.1 (our patched build), are placed by the electrostatic potential at the sheet's innermost atoms. The values are the cells' weighted mean. The sheet can shift the work function even of this contact's underside, so that is taken from a single point on each bare slab, with the contact's atoms left in place, in r²SCAN+rVV10 in our DFT code. The change in the vacuum level is counted from that bare underside too, so it includes any change that the sheet makes by moving the contact's top atoms.", "check_against_measurements": {"summary": "Against published spectra of 18 monolayers on clean conductors (such as those of Bruix et al.), hole barriers were 0.20 eV off (root mean square, and 0.64 at worst), and the change from one channel to another 0.13 eV off, while three monolayer transistors' electron barriers (Xing et al. and Liu et al.) were 0.16 to 0.63 eV under the calculated ones. The change from one contact to another is much less sure: in those spectra it was 0.23 eV off, no better than predicting no change (0.20), and in devices, mostly of thicker flakes that were calculated as one sheet, it was 0.34 eV off against 0.42, a gain that rests on one laboratory's series, with only 5 of 14 large calculated changes measured at half their size or more. One more measured contact gave no result, as its relaxation didn't settle. A later comparison, with one spectrum each of MoSSe, WSSe, PtTe₂, phosphorene, arsenene and PbI₂ (such as that of Sakano et al.), was worse: their hole barriers were 0.38 eV off (0.73 for phosphorene), and a change of channel 0.41 eV, against 0.73 for predicting none. Beyond those, only the dichalcogenides of Mo and W, PtSe₂, InSe and GaSe were compared. The other properties, the metallic compounds and most of the other contacts weren't.", "properties": {"electron barrier": {"bar": "missed, with an error of 0.23 eV in a change of contact in spectra, against 0.20 for predicting no change, though it met the bar in devices and, over all the spectra, for a change of channel", "least_change_taken_as_resolved": "0.45 eV"}, "hole barrier": {"bar": "missed, with an error of 0.23 eV in a change of contact in spectra, against 0.20 for predicting no change, though it met the bar in devices and, over all the spectra, for a change of channel", "least_change_taken_as_resolved": "0.45 eV"}}, "failed": {"a barrier's change between two contacts, against spectra": "an error in a change of 0.23 eV, against a bar of 0.40 and 0.20 for predicting no change, though it beat that against devices"}}, "limits": "This is an ideal, clean and static contact to an undoped sheet, unlike a metal that is evaporated straight onto one. The free sheet's edges are moved rigidly, which leaves out the contact's screening of the gap and the mixing of their states. Barriers read from transistors can be far lower. Only pure Fe, Co and Ni have spin, and no charge density wave is looked for, though a contact's free top layer can relax into one. A thin slab's work function and the change in its vacuum level swing with its thickness, and the sheet can settle differently on each slab. Here the two slabs' changes are 0.07 eV apart (1.3% of the work function).", "caution": "Some of these results are doubtful; see the notes after them.", "definitions": "The electron barrier is the sheet's conduction edge less the Fermi level, and the hole barrier the Fermi level less its valence edge. The spacing is between the two facing planes of atoms. The work of separation parts the two without letting either relax.", "free_sheet": {"structure": "black phosphorus", "lattice_A": [3.287, 4.587], "ionisation_energy_eV": 5.432, "electron_affinity_eV": 3.915}, "values": {"electron_barrier_eV": 0.618, "hole_barrier_eV": 0.899, "work_function_of_slab_underside_eV": 5.368, "vacuum_level_change_on_adding_sheet_eV": -0.726, "rigid_work_of_separation_J_per_m2": 3.851, "spacing_between_outer_planes_A": 1.833}, "cells": [{"contact_thickness": "6 planes", "contact_strains": [0.0099, -0.0034], "area_A2": 120.59, "weight": 0.5, "values": {"electron_barrier_eV": 0.642, "hole_barrier_eV": 0.875, "work_function_of_slab_underside_eV": 5.443, "vacuum_level_change_on_adding_sheet_eV": -0.762, "rigid_work_of_separation_J_per_m2": 4.181, "spacing_between_outer_planes_A": 1.751}, "largest_force_eV_per_A": 0.077, "structure_from_learned_potential": {"cell_A": [[0.0, 9.173, 0.0], [-13.147, 0.0, 0.0], [0.0, 0.0, 25.351]], "symbols": ["P", "P", "P", "P", "P", "P", "P", "P", "P", "P", "P", "P", "P", "P", "P", "P", "P", "P", "P", "P", "P", "P", "P", "P", "P", "P", "P", "P", "P", "P", "P", "P", "Pt", "Pt", "Pt", "Pt", "Pt", "Pt", "Pt", "Pt", "Pt", "Pt", "Pt", "Pt", "Pt", "Pt", "Pt", "Pt", "Pt", "Pt", "Pt", "Pt", "Pt", "Pt", "Pt", "Pt", "Pt", "Pt", "Pt", "Pt", "Pt", "Pt", "Pt", "Pt", "Pt", "Pt", "Pt", "Pt", "Pt", "Pt", "Pt", "Pt", "Pt", "Pt", "Pt", "Pt", "Pt", "Pt", "Pt", "Pt", "Pt", "Pt", "Pt", "Pt", "Pt", "Pt", "Pt", "Pt", "Pt", "Pt", "Pt", "Pt", "Pt", "Pt", "Pt", "Pt", "Pt", "Pt"], "positions_A": [[-18.852, 6.474, 18.029], [-17.384, 8.097, 18.125], [-17.431, 8.801, 16.015], [-18.952, 10.348, 16.035], [-18.848, 11.174, 18.107], [-17.123, 12.579, 17.981], [-16.958, 13.542, 15.959], [-18.762, 14.784, 15.908], [-15.62, 6.804, 18.351], [-13.849, 8.059, 17.926], [-14.154, 8.745, 15.772], [-15.786, 10.201, 15.826], [-15.496, 11.114, 17.833], [-13.8, 12.462, 17.483], [-13.634, 12.913, 15.219], [-15.399, 14.914, 16.475], [-12.463, 6.403, 17.503], [-10.737, 7.748, 17.902], [-10.435, 8.621, 15.879], [-12.151, 10.025, 15.691], [-12.235, 10.988, 17.827], [-10.707, 12.533, 17.72], [-10.16, 12.76, 15.512], [-12.82, 14.965, 15.205], [-9.055, 6.323, 17.996], [-7.429, 7.819, 18.057], [-7.36, 8.744, 15.941], [-8.952, 10.22, 15.986], [-9.013, 11.148, 18.059], [-7.378, 12.611, 17.988], [-7.292, 13.383, 15.865], [-9.016, 14.772, 15.863], [-8.372, 0.938, 13.774], [-11.986, 2.533, 14.179], [0.046, -0.098, 13.773], [-3.483, 1.618, 13.844], [-7.127, 3.391, 13.804], [-10.98, 5.155, 13.999], [-2.463, 4.077, 14.071], [-5.941, 5.947, 13.741], [-9.334, 7.31, 14.379], [-1.663, 6.906, 14.556], [-4.663, 8.292, 13.843], [-7.212, 7.965, 12.509], [-10.736, 0.43, 12.536], [-11.926, 7.08, 12.41], [-2.344, 8.694, 12.457], [-5.937, 1.257, 12.518], [-9.642, 2.993, 12.56], [-1.159, 2.089, 12.469], [-4.724, 3.754, 12.514], [-8.418, 5.484, 12.527], [-0.098, 4.611, 12.522], [-3.486, 6.207, 12.521], [-5.976, 5.837, 11.122], [-9.561, 7.505, 11.122], [-10.756, 5.004, 11.122], [-1.195, 6.671, 11.122], [-4.781, 8.339, 11.122], [-8.366, 0.834, 11.122], [-13.147, 9.173, 11.122], [-3.585, 1.668, 11.122], [-7.171, 3.336, 11.122], [-11.951, 2.502, 11.122], [-2.39, 4.17, 11.122], [-4.781, 3.753, 9.686], [-8.366, 5.42, 9.686], [-9.561, 2.919, 9.686], [-13.147, 4.586, 9.686], [-3.585, 6.254, 9.686], [-7.171, 7.922, 9.686], [-11.951, 7.088, 9.686], [-2.39, 8.756, 9.686], [-5.976, 1.251, 9.686], [-10.756, 0.417, 9.686], [-1.195, 2.085, 9.686], [-3.585, 1.668, 8.172], [-7.171, 3.336, 8.172], [-8.366, 0.834, 8.172], [-11.951, 2.502, 8.172], [-2.39, 4.17, 8.172], [-5.976, 5.837, 8.172], [-10.756, 5.004, 8.172], [-1.195, 6.671, 8.172], [-4.781, 8.339, 8.172], [-9.561, 7.505, 8.172], [0.0, 0.0, 8.172], [-2.39, 8.756, 7.0], [-5.976, 1.251, 7.0], [-7.171, 7.922, 7.0], [-10.756, 0.417, 7.0], [-1.195, 2.085, 7.0], [-4.781, 3.753, 7.0], [-9.561, 2.919, 7.0], [-13.147, 4.586, 7.0], [-3.585, 6.254, 7.0], [-8.366, 5.42, 7.0], [-11.951, 7.088, 7.0]]}, "structure_after_dft": {"cell_A": [[0.0, 9.173, 0.0], [-13.147, 0.0, 0.0], [0.0, 0.0, 25.351]], "symbols": ["P", "P", "P", "P", "P", "P", "P", "P", "P", "P", "P", "P", "P", "P", "P", "P", "P", "P", "P", "P", "P", "P", "P", "P", "P", "P", "P", "P", "P", "P", "P", "P", "Pt", "Pt", "Pt", "Pt", "Pt", "Pt", "Pt", "Pt", "Pt", "Pt", "Pt", "Pt", "Pt", "Pt", "Pt", "Pt", "Pt", "Pt", "Pt", "Pt", "Pt", "Pt", "Pt", "Pt", "Pt", "Pt", "Pt", "Pt", "Pt", "Pt", "Pt", "Pt", "Pt", "Pt", "Pt", "Pt", "Pt", "Pt", "Pt", "Pt", "Pt", "Pt", "Pt", "Pt", "Pt", "Pt", "Pt", "Pt", "Pt", "Pt", "Pt", "Pt", "Pt", "Pt", "Pt", "Pt", "Pt", "Pt", "Pt", "Pt", "Pt", "Pt", "Pt", "Pt", "Pt", "Pt"], "positions_A": [[-19.047, 6.551, 17.999], [-17.528, 8.15, 18.124], [-17.556, 8.902, 16.032], [-19.013, 10.531, 16.104], [-19.005, 11.314, 18.174], [-17.236, 12.663, 18.024], [-17.09, 13.598, 15.993], [-18.899, 14.84, 15.892], [-15.766, 6.836, 18.376], [-13.996, 8.123, 17.983], [-14.251, 8.773, 15.822], [-15.876, 10.252, 15.836], [-15.611, 11.188, 17.835], [-13.92, 12.569, 17.52], [-13.779, 12.989, 15.244], [-15.49, 14.928, 16.513], [-12.584, 6.525, 17.426], [-10.853, 7.838, 17.76], [-10.566, 8.84, 15.778], [-12.4, 10.047, 15.815], [-12.294, 11.129, 17.875], [-10.821, 12.678, 17.526], [-10.408, 12.407, 14.944], [-12.934, 14.975, 14.841], [-9.21, 6.413, 17.662], [-7.607, 7.907, 17.984], [-7.46, 9.038, 15.876], [-9.091, 10.484, 15.924], [-9.185, 11.338, 18.044], [-7.532, 12.779, 17.974], [-7.474, 13.495, 15.796], [-8.984, 15.173, 15.458], [-8.26, 0.954, 13.784], [-12.354, 2.389, 14.144], [-0.058, -0.228, 13.785], [-3.461, 1.584, 13.813], [-7.13, 3.434, 13.793], [-10.74, 5.351, 14.168], [-2.61, 4.06, 14.105], [-5.922, 5.954, 13.716], [-9.518, 7.788, 14.06], [-1.945, 6.979, 14.624], [-4.619, 8.288, 13.901], [-7.17, 7.975, 12.478], [-10.811, 0.461, 12.534], [-11.928, 7.062, 12.435], [-2.349, 8.674, 12.425], [-5.911, 1.262, 12.518], [-9.685, 2.991, 12.692], [-1.202, 2.097, 12.428], [-4.748, 3.758, 12.494], [-8.422, 5.495, 12.542], [-0.044, 4.674, 12.684], [-3.491, 6.192, 12.494], [-5.976, 5.837, 11.11], [-9.561, 7.505, 11.11], [-10.756, 5.004, 11.11], [-1.195, 6.671, 11.11], [-4.781, 8.339, 11.11], [-8.366, 0.834, 11.11], [-13.147, 9.173, 11.11], [-3.585, 1.668, 11.11], [-7.171, 3.336, 11.11], [-11.951, 2.502, 11.11], [-2.39, 4.17, 11.11], [-4.781, 3.753, 9.736], [-8.366, 5.42, 9.736], [-9.561, 2.919, 9.736], [-13.147, 4.586, 9.736], [-3.585, 6.254, 9.736], [-7.171, 7.922, 9.736], [-11.951, 7.088, 9.736], [-2.39, 8.756, 9.736], [-5.976, 1.251, 9.736], [-10.756, 0.417, 9.736], [-1.195, 2.085, 9.736], [-3.585, 1.668, 8.236], [-7.171, 3.336, 8.236], [-8.366, 0.834, 8.236], [-11.951, 2.502, 8.236], [-2.39, 4.17, 8.236], [-5.976, 5.837, 8.236], [-10.756, 5.004, 8.236], [-1.195, 6.671, 8.236], [-4.781, 8.339, 8.236], [-9.561, 7.505, 8.236], [0.0, 0.0, 8.236], [-2.39, 8.756, 7.067], [-5.976, 1.251, 7.067], [-7.171, 7.922, 7.067], [-10.756, 0.417, 7.067], [-1.195, 2.085, 7.067], [-4.781, 3.753, 7.067], [-9.561, 2.919, 7.067], [-13.147, 4.586, 7.067], [-3.585, 6.254, 7.067], [-8.366, 5.42, 7.067], [-11.951, 7.088, 7.067]]}}, {"contact_thickness": "7 planes", "contact_strains": [0.0099, -0.0034], "area_A2": 120.59, "weight": 0.5, "values": {"electron_barrier_eV": 0.593, "hole_barrier_eV": 0.924, "work_function_of_slab_underside_eV": 5.292, "vacuum_level_change_on_adding_sheet_eV": -0.691, "rigid_work_of_separation_J_per_m2": 3.521, "spacing_between_outer_planes_A": 1.914}, "largest_force_eV_per_A": 0.016, "structure_from_learned_potential": {"cell_A": [[0.0, 9.173, 0.0], [-13.147, 0.0, 0.0], [0.0, 0.0, 26.82]], "symbols": ["P", "P", "P", "P", "P", "P", "P", "P", "P", "P", "P", "P", "P", "P", "P", "P", "P", "P", "P", "P", "P", "P", "P", "P", "P", "P", "P", "P", "P", "P", "P", "P", "Pt", "Pt", "Pt", "Pt", "Pt", "Pt", "Pt", "Pt", "Pt", "Pt", "Pt", "Pt", "Pt", "Pt", "Pt", "Pt", "Pt", "Pt", "Pt", "Pt", "Pt", "Pt", "Pt", "Pt", "Pt", "Pt", "Pt", "Pt", "Pt", "Pt", "Pt", "Pt", "Pt", "Pt", "Pt", "Pt", "Pt", "Pt", "Pt", "Pt", "Pt", "Pt", "Pt", "Pt", "Pt", "Pt", "Pt", "Pt", "Pt", "Pt", "Pt", "Pt", "Pt", "Pt", "Pt", "Pt", "Pt", "Pt", "Pt", "Pt", "Pt", "Pt", "Pt", "Pt", "Pt", "Pt", "Pt", "Pt", "Pt", "Pt", "Pt", "Pt", "Pt", "Pt", "Pt", "Pt", "Pt"], "positions_A": [[-22.744, 10.164, 19.82], [-21.048, 11.475, 19.229], [-21.545, 11.831, 17.05], [-22.972, 13.484, 17.188], [-22.627, 14.398, 19.185], [-20.943, 15.739, 18.782], [-20.755, 16.319, 16.507], [-22.514, 18.174, 17.977], [-19.586, 9.834, 19.162], [-17.858, 11.199, 19.361], [-17.513, 12.003, 17.295], [-19.051, 13.488, 16.945], [-19.388, 14.222, 19.064], [-17.855, 15.766, 19.33], [-17.752, 16.736, 17.235], [-19.491, 18.107, 16.985], [-16.201, 9.752, 19.5], [-14.514, 11.176, 19.742], [-14.38, 12.038, 17.67], [-15.95, 13.479, 17.425], [-16.113, 14.478, 19.44], [-14.522, 15.984, 19.452], [-14.477, 16.739, 17.307], [-16.129, 18.27, 17.359], [-12.825, 9.77, 19.521], [-11.376, 11.408, 19.527], [-11.498, 12.153, 17.413], [-12.973, 13.724, 17.616], [-12.841, 14.538, 19.668], [-11.084, 15.881, 19.466], [-10.984, 16.846, 17.451], [-12.789, 18.134, 17.35], [-9.403, 0.987, 16.056], [-11.862, 2.464, 15.221], [0.044, 0.095, 15.15], [-3.428, 1.524, 15.733], [-7.106, 3.274, 15.38], [-10.648, 4.938, 15.199], [-2.397, 4.312, 15.19], [-5.908, 5.975, 15.463], [-9.642, 7.422, 15.5], [-1.189, 6.754, 15.225], [-4.901, 8.507, 15.102], [-7.312, 7.961, 13.989], [-10.702, 0.353, 13.853], [-11.902, 7.069, 13.965], [-2.406, 8.858, 13.949], [-6.043, 1.312, 13.857], [-9.444, 2.818, 13.934], [-1.229, 2.158, 13.976], [-4.759, 3.73, 13.995], [-8.314, 5.413, 13.914], [0.032, 4.601, 13.972], [-3.628, 6.316, 13.921], [-5.976, 5.837, 12.497], [-9.561, 7.505, 12.497], [-10.756, 5.004, 12.497], [-1.195, 6.671, 12.497], [-4.781, 8.339, 12.497], [-8.366, 0.834, 12.497], [-13.147, 9.173, 12.497], [-3.585, 1.668, 12.497], [-7.171, 3.336, 12.497], [-11.951, 2.502, 12.497], [-2.39, 4.17, 12.497], [-4.781, 3.753, 11.098], [-8.366, 5.42, 11.098], [-9.561, 2.919, 11.098], [-13.147, 4.586, 11.098], [-3.585, 6.254, 11.098], [-7.171, 7.922, 11.098], [-11.951, 7.088, 11.098], [-2.39, 8.756, 11.098], [-5.976, 1.251, 11.098], [-10.756, 0.417, 11.098], [-1.195, 2.085, 11.098], [-3.585, 1.668, 9.691], [-7.171, 3.336, 9.691], [-8.366, 0.834, 9.691], [-11.951, 2.502, 9.691], [-2.39, 4.17, 9.691], [-5.976, 5.837, 9.691], [-10.756, 5.004, 9.691], [-1.195, 6.671, 9.691], [-4.781, 8.339, 9.691], [-9.561, 7.505, 9.691], [0.0, 0.0, 9.691], [-2.39, 8.756, 8.171], [-5.976, 1.251, 8.171], [-7.171, 7.922, 8.171], [-10.756, 0.417, 8.171], [-1.195, 2.085, 8.171], [-4.781, 3.753, 8.171], [-9.561, 2.919, 8.171], [-13.147, 4.586, 8.171], [-3.585, 6.254, 8.171], [-8.366, 5.42, 8.171], [-11.951, 7.088, 8.171], [-1.195, 6.671, 7.0], [-4.781, 8.339, 7.0], [-5.976, 5.837, 7.0], [-9.561, 7.505, 7.0], [-13.147, 0.0, 7.0], [-3.585, 1.668, 7.0], [-8.366, 0.834, 7.0], [-11.951, 2.502, 7.0], [-2.39, 4.17, 7.0], [-7.171, 3.336, 7.0], [-10.756, 5.004, 7.0]]}, "structure_after_dft": {"cell_A": [[0.0, 9.173, 0.0], [-13.147, 0.0, 0.0], [0.0, 0.0, 26.82]], "symbols": ["P", "P", "P", "P", "P", "P", "P", "P", "P", "P", "P", "P", "P", "P", "P", "P", "P", "P", "P", "P", "P", "P", "P", "P", "P", "P", "P", "P", "P", "P", "P", "P", "Pt", "Pt", "Pt", "Pt", "Pt", "Pt", "Pt", "Pt", "Pt", "Pt", "Pt", "Pt", "Pt", "Pt", "Pt", "Pt", "Pt", "Pt", "Pt", "Pt", "Pt", "Pt", "Pt", "Pt", "Pt", "Pt", "Pt", "Pt", "Pt", "Pt", "Pt", "Pt", "Pt", "Pt", "Pt", "Pt", "Pt", "Pt", "Pt", "Pt", "Pt", "Pt", "Pt", "Pt", "Pt", "Pt", "Pt", "Pt", "Pt", "Pt", "Pt", "Pt", "Pt", "Pt", "Pt", "Pt", "Pt", "Pt", "Pt", "Pt", "Pt", "Pt", "Pt", "Pt", "Pt", "Pt", "Pt", "Pt", "Pt", "Pt", "Pt", "Pt", "Pt", "Pt", "Pt", "Pt", "Pt"], "positions_A": [[-22.729, 10.135, 19.802], [-21.045, 11.481, 19.261], [-21.51, 11.855, 17.062], [-22.992, 13.475, 17.171], [-22.652, 14.4, 19.154], [-20.966, 15.742, 18.722], [-20.751, 16.36, 16.403], [-22.502, 18.17, 17.934], [-19.567, 9.855, 19.207], [-17.845, 11.231, 19.347], [-17.501, 12.0, 17.251], [-19.045, 13.47, 16.858], [-19.417, 14.204, 18.978], [-17.876, 15.76, 19.284], [-17.712, 16.763, 17.214], [-19.446, 18.119, 16.972], [-16.192, 9.792, 19.494], [-14.502, 11.215, 19.75], [-14.38, 12.037, 17.657], [-15.937, 13.474, 17.368], [-16.133, 14.454, 19.389], [-14.539, 15.967, 19.424], [-14.456, 16.744, 17.277], [-16.105, 18.292, 17.361], [-12.836, 9.774, 19.55], [-11.352, 11.4, 19.548], [-11.457, 12.074, 17.392], [-12.929, 13.664, 17.579], [-12.852, 14.52, 19.628], [-11.111, 15.883, 19.431], [-10.999, 16.878, 17.43], [-12.805, 18.166, 17.332], [-9.483, 1.078, 16.065], [-11.904, 2.509, 15.19], [0.049, 0.092, 15.125], [-3.436, 1.485, 15.703], [-7.126, 3.219, 15.312], [-10.632, 4.938, 15.191], [-2.374, 4.328, 15.157], [-5.97, 5.948, 15.36], [-9.697, 7.433, 15.487], [-1.212, 6.789, 15.204], [-4.904, 8.456, 15.076], [-7.344, 7.958, 13.978], [-10.71, 0.362, 13.837], [-11.902, 7.076, 13.929], [-2.418, 8.875, 13.914], [-6.044, 1.27, 13.821], [-9.47, 2.809, 13.893], [-1.23, 2.16, 13.924], [-4.744, 3.671, 13.991], [-8.328, 5.395, 13.867], [0.025, 4.62, 13.929], [-3.624, 6.296, 13.858], [-5.976, 5.837, 12.482], [-9.561, 7.505, 12.482], [-10.756, 5.004, 12.482], [-1.195, 6.671, 12.482], [-4.781, 8.339, 12.482], [-8.366, 0.834, 12.482], [-13.147, 9.173, 12.482], [-3.585, 1.668, 12.482], [-7.171, 3.336, 12.482], [-11.951, 2.502, 12.482], [-2.39, 4.17, 12.482], [-4.781, 3.753, 11.088], [-8.366, 5.42, 11.088], [-9.561, 2.919, 11.088], [-13.147, 4.586, 11.088], [-3.585, 6.254, 11.088], [-7.171, 7.922, 11.088], [-11.951, 7.088, 11.088], [-2.39, 8.756, 11.088], [-5.976, 1.251, 11.088], [-10.756, 0.417, 11.088], [-1.195, 2.085, 11.088], [-3.585, 1.668, 9.73], [-7.171, 3.336, 9.73], [-8.366, 0.834, 9.73], [-11.951, 2.502, 9.73], [-2.39, 4.17, 9.73], [-5.976, 5.837, 9.73], [-10.756, 5.004, 9.73], [-1.195, 6.671, 9.73], [-4.781, 8.339, 9.73], [-9.561, 7.505, 9.73], [0.0, 0.0, 9.73], [-2.39, 8.756, 8.222], [-5.976, 1.251, 8.222], [-7.171, 7.922, 8.222], [-10.756, 0.417, 8.222], [-1.195, 2.085, 8.222], [-4.781, 3.753, 8.222], [-9.561, 2.919, 8.222], [-13.147, 4.586, 8.222], [-3.585, 6.254, 8.222], [-8.366, 5.42, 8.222], [-11.951, 7.088, 8.222], [-1.195, 6.671, 7.057], [-4.781, 8.339, 7.057], [-5.976, 5.837, 7.057], [-9.561, 7.505, 7.057], [-13.147, 0.0, 7.057], [-3.585, 1.668, 7.057], [-8.366, 0.834, 7.057], [-11.951, 2.502, 7.057], [-2.39, 4.17, 7.057], [-7.171, 3.336, 7.057], [-10.756, 5.004, 7.057]]}}], "notes_on_the_results": {"notes": ["in the first cell, the contact's top atoms have rearranged, by up to 0.95 Å over the learned potential's relaxation and DFT's, while the slab's underside was held flat, so the barriers and the step in the vacuum level include any change that this makes in the contact", "in the first cell, the atoms of the sheet's lowest plane lie from 0.85 to 2.52 Å over the contact's top plane, and the barriers are means over places that differ by up to 0.47 eV", "in the second cell, the contact's top atoms have rearranged, by up to 1.27 Å over the learned potential's relaxation and DFT's, while the slab's underside was held flat, so the barriers and the step in the vacuum level include any change that this makes in the contact", "in the second cell, the atoms of the sheet's lowest plane lie from 1.05 to 2.58 Å over the contact's top plane, and the barriers are means over places that differ by up to 0.36 eV", "a bond in the sheet has changed by over 10%, so the barriers only say where the free sheet's edges would lie"]}, "run_times": ["starting structure from the learned potential PET-MAD, 2 runs (98 to 109 atoms): 141 to 152 s each on 16 vCPUs (AMD EPYC).", "r²SCAN+rVV10 relaxation in our DFT code, 2 runs (98 to 109 atoms): 782 to 2,387 s each on 60 vCPUs (AMD EPYC).", "r²SCAN+rVV10 single point in our DFT code, 2 runs (98 to 109 atoms): 127 to 178 s each on 60 vCPUs (AMD EPYC).", "r²SCAN+rVV10 single points on the whole and its two parts in our DFT code, 2 runs (98 to 109 atoms): 162 to 264 s each on 60 vCPUs (AMD EPYC).", "single point in r²SCAN+rVV10, in our DFT code, 2 runs (66 to 77 atoms): 346 to 434 s each on 16 vCPUs (Intel Xeon)."]}